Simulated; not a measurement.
{"formula": "YbNiGa4", "space_group": "Cmcm", "property": "plasma frequency and Fermi velocity", "method": {"name": "r²SCAN", "program": "The DFT code and BoltzTraP2 26.3.1", "known_error": "In our tests on 28 metals, its plasma frequencies missed the measured ones by 13% in the median and were mostly too high, most of all in the magnets Fe and FeSn, at 1.7 and 2.6 times the measured."}, "notes": ["BoltzTraP2 interpolated the bands from 452 irreducible k-points. The sums over the Fermi surface are at 300 K, without spin–orbit coupling. The plasma frequency is Drude's, unscreened. All electrons are taken to have one mean free path λ, which isn't calculated. Correlations that make electrons heavier are left out.", "The remaining notes are on the crystal's structure and ground state.", "r²SCAN binds trivalent Yb too weakly, by about 0.6 eV for each Yb atom beyond its usual error, and divalent YbCl₂ by 0.4, in our tests against measurement. It also puts Yb's filled 4f levels too high, which narrows the gap of a compound of divalent Yb or closes it."], "structure": {"cell": {"a": 4.066, "b": 15.254, "c": 6.43}, "sites": [["Yb", "4c", 0, 0.3802, 0.25], ["Ni", "4c", 0, 0.7221, 0.25], ["Ga", "4a", 0, 0, 0], ["Ga", "4c", 0, 0.5704, 0.25], ["Ga", "8f", 0, 0.1863, 0.0497]], "relaxed_in": "r²SCAN", "starting_structure": "a calculated one from the Materials Project"}, "values": {"plasma_frequency_eV": 4.38, "rms_fermi_velocity_1e5_m_per_s": 5.83, "resistivity_times_mean_free_path_1e-16_ohm_m2": 16.0, "lowest_plasma_frequency_eV": 2.97, "highest_plasma_frequency_eV": 5.52, "resistivity_times_mean_free_path_along_best_axis_1e-16_ohm_m2": 10.3, "resistivity_times_mean_free_path_along_worst_axis_1e-16_ohm_m2": 31.0}, "ground_state": {"method": "r²SCAN", "program": "dft", "energy_above_hull_meV_per_atom": 0, "magnetic_order": "none"}, "notes_on_the_results": {"notes": ["The plasma frequency is 5.52 eV along a, 4.28 along c and 2.97 along b, with a root mean square of 4.38. On their own k-mesh, these sums have 0.36 states per eV and atom at the Fermi level.", "The resistivity times λ is 10.3 × 10⁻¹⁶ Ω m² along a, 17.1 along c and 31.0 along b, with a harmonic mean of 16.0.", "The remaining notes are on the crystal's structure and ground state.", "Spin–orbit coupling takes the ground state's density of states at the Fermi level from 0.37 to 0.50 per eV per atom."]}, "run_times": {"this_property": ["r²SCAN single point with band energies, 5 runs (12 atoms, 240 k-points): from 19 s (bands at 80 k-points) to 43 s (bands at 452 k-points) on 16 vCPUs, summing to 2.4 min.", "BoltzTraP2, band interpolation and Boltzmann transport, 3 runs (12 atoms, 16 bands): from 11 s (80 irreducible k-points) to 21 s (452 irreducible k-points) on 4 vCPUs (AMD EPYC), summing to 49 s.", "Together these used 41 vCPU-minutes."]}}